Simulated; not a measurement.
{"formula": "La2Fe2O3S2", "space_group": "I4/mmm", "property": "altermagnetism and spin splitting", "method": {"name": "r²SCAN", "program": "dft", "known_error": "Its classing of a given order agreed with a second analysis for all 137 antiferromagnets in our tests, so it is as sure as the calculated order and structure."}, "notes": ["In the calculated order, spins are opposed in half of the Fe–Fe pairs at 2.85 Å and in half at 4.03 Å. The real crystal's pattern can be another.", "The remaining notes are on the crystal's structure and ground state.", "r²SCAN can choose the wrong magnetic order, or give one to a crystal that really has none.", "r²SCAN puts the magnetic metals Cr, Fe and Co too low in energy beside many of their compounds, so this crystal's energy above the hull may be too high."], "caution": "The crystal's structure or ground state is in some doubt; see the notes after the results.", "values": {"is_altermagnet": false, "largest_spin_moment_within_a_sphere_μB": 3.22, "best_other_order_less_best_altermagnet_meV_per_magnetic_atom": -47}, "measured": ["Measured: ordered moment 3.3 μB (anti-Sr2MnO2Mn2Sb2 type, tetragonal, for Fe, 1.8 K, neutron powder diffraction)."], "structure": {"cell": {"a": 4.027, "c": 18.016}, "sites": [["La", "4e", 0, 0, 0.1809], ["Fe", "4c", 0, 0.5, 0], ["O", "2a", 0, 0, 0], ["O", "4d", 0, 0.5, 0.25], ["S", "4e", 0, 0, 0.408]], "relaxed_in": "r²SCAN", "starting_structure": "a calculated one from the Open Quantum Materials Database"}, "ground_state": {"method": "r²SCAN", "program": "dft", "energy_above_hull_meV_per_atom": 30, "magnetic_order": "antiferromagnetic"}, "notes_on_the_results": {"notes": ["It isn't an altermagnet, since a translation takes one spin's atoms to the other's, which makes the two spins' bands the same at every k-point. Of the orders that were searched, the best altermagnet lies 47 meV per Fe higher. That compares the best order of each sort on the structure and k-points of the search's rougher runs, and so leaves out what each gains by relaxing.", "The remaining notes are on the crystal's structure and ground state.", "Without a U, the gap in r²SCAN of a compound with moments on an open d shell can be several times too narrow."]}}